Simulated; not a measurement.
{"formula": "Au4Zn2In", "space_group": "Cmcm", "property": "relaxed structure and formation energy", "method": {"name": "r²SCAN", "program": "dft", "known_error": "On alloys and other crystals with few anions or none in our tests, it missed measured formation enthalpies by 0.05 eV per atom and volumes by 1.5% on average. Its competing phases and elements may have used any of our builds. Put on one zero, their energies agreed within 0.13 meV per atom in nine of ten, but about one magnetic run in fifty ended in another state."}, "notes": ["The values with spin–orbit coupling rest on a further run, with no atom moved. All the others leave it out.", "The hull is built from a list of measured and predicted phases of these elements, in the same method. Most of those were relaxed by a learned potential and then loosely by DFT, which in a few left the potential's cell as it was.", "In our tests the cohesive energies of 22 transition metals missed by 0.4 eV per atom on average, and a compound carries its elements' errors in proportion.", "The states at the Fermi level are averaged over about 0.1 eV.", "A label such as Au1 counts that element's sites, in the structure's order.", "The formation energy is relative to fcc Au, hcp Zn and tetragonal In.", "Our list of phases has no other structure of this formula, so none was compared."], "structure": {"cell": {"a": 4.922, "b": 7.476, "c": 13.551}, "sites": [["Au", "4a", 0, 0, 0], ["Au", "4c", 0, 0.4005, 0.25], ["Au", "8f", 0, 0.2872, 0.6291], ["Zn", "8f", 0, 0.3522, 0.0601], ["In", "4c", 0, 0.0441, 0.25]], "relaxed_in": "r²SCAN", "before_relaxation": {"source": "a calculated one from the Alexandria database", "space_group": "Cmcm", "cell": {"a": 4.851, "b": 7.837, "c": 13.479}, "sites": [["Au", "4a", 0, 0, 0], ["Au", "4c", 0, 0.4038, 0.25], ["Au", "8f", 0, 0.2764, 0.636], ["Zn", "8f", 0, 0.3499, 0.0558], ["In", "4c", 0, 0.0587, 0.25]]}}, "values": {"formation_energy_eV_per_atom": -0.145, "energy_above_hull_meV_per_atom": 78, "cohesive_energy_eV_per_atom": 2.86, "band_gap_eV": 0.0, "states_at_fermi_level_per_eV_per_atom": 0.26, "unenhanced_sommerfeld_coefficient_mJ_per_K2_per_mol_of_atoms": 0.6, "density_g_per_cm3": 13.77, "volume_Å3_per_atom": 17.81, "magnetic_order": "none", "formation_energy_with_spin_orbit_eV_per_atom": -0.149, "band_gap_with_spin_orbit_eV": 0.0, "states_at_fermi_level_with_spin_orbit_per_eV_per_atom": 0.26, "dimensions_of_bonding": 3, "is_polar": false, "nearest_neighbours_Å": {"Au–Zn": 2.6, "Au–In": 2.66}, "neighbours": {"Au1": "6 Zn (2 at 2.76 and 4 at 2.82 Å), 2 Au at 2.77 Å and 2 In at 3.40 Å", "Au2": "2 Zn at 2.60 Å, 3 In (1 at 2.66 and 2 at 2.68 Å) and 6 Au (2 at 2.85 and 4 at 3.27 Å)", "Au3": "4 Zn (1 at 2.61, 2 at 2.83 and 1 at 2.85 Å), 5 Au (2 at 2.77 to 2.85 and 3 at 3.27 to 3.28 Å) and 3 In (1 at 2.97 and 2 at 3.21 Å)", "Zn": "8 Au at 2.60 to 2.85 Å and 1 Zn at 2.74 Å", "In": "11 Au at 2.66 to 3.40 Å"}, "shortest_distances_of_other_pairs_Å": {"Zn–In": 3.45}, "lowest_mixture_of_other_formulas": [{"formula": "Au5Zn3", "space_group": "Ibam", "share_of_atoms": 0.571, "formation_energy_eV_per_atom": -0.192, "structure_is_from": "the Materials Project"}, {"formula": "AuIn", "space_group": "Cmcm", "share_of_atoms": 0.286, "formation_energy_eV_per_atom": -0.28, "structure_is_from": "our own calculations"}, {"formula": "AuZn", "space_group": "P2_13", "share_of_atoms": 0.143, "formation_energy_eV_per_atom": -0.232, "structure_is_by_analogy": true}], "energy_above_that_mixture_meV_per_atom": 78}, "notes_on_the_results": {"notes": ["DFT reaches this structure both by itself and after a learned potential has taken the relaxation's first steps. No distortion of lower symmetry was looked for, except any that an order of spins or orbitals brings, so the crystal may be unstable against one.", "The AuZn in the mixture lies 10 meV per atom below a measured form, which is in space group Pm-3m (COD 1510322).", "No lower state came from starting with parallel spins."]}, "run_times": {"relaxation_and_ground_state": ["The learned potential PET-MAD, first guess at the structure, which DFT may not use (14 atoms): 13 s on 4 vCPUs (AMD EPYC).", "r²SCAN single point, 3 runs (14 atoms): from 29 s (144 k-points, light settings) to 47 s (42 k-points, spin-polarised) on 4 vCPUs (Intel Xeon), summing to 1.9 min.", "r²SCAN single point, 3 runs (14 atoms): from 11 s (144 k-points, spin-polarised, light settings) to 14 s (384 k-points) on 16 vCPUs (Intel Xeon), summing to 38 s.", "r²SCAN relaxation, 4 runs (14 atoms): from 16 s (72 k-points, 6 steps) to 42 s (192 k-points, 13 steps) on 16 vCPUs (Intel Xeon), summing to 2.2 min.", "r²SCAN single point with band energies (14 atoms, 243 k-points, bands at 182 k-points): 23 s on 16 vCPUs (Intel Xeon).", "r²SCAN single point with density of states (14 atoms, 96 k-points, 768-point k-mesh for the density of states): 14 s on 16 vCPUs (Intel Xeon).", "r²SCAN+SOC single point with density of states (14 atoms, 96 k-points, 768-point k-mesh for the density of states): 53 s on 16 vCPUs (Intel Xeon).", "Together these used 78 vCPU-minutes."]}}